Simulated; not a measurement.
{"formula": "U2Co3IrP4", "space_group": "P-4m2", "property": "magnetic ground state among collinear orders", "method": {"name": "r²SCAN", "program": "dft", "known_error": "On compounds of Ce, Yb and the actinides in our tests, it told rightly whether a magnet has a net moment or is an antiferromagnet in 29 of 41, and gave moments to 30 of 43 that have no magnetic order. Its competing phases and elements may have used any of our builds. Put on one zero, their energies agreed within 0.13 meV per atom in nine of ten, but about one magnetic run in fifty ended in another state."}, "notes": ["The moments are spins alone, and a site's is that within a sphere whose radius is about 0.4 of its atom's shortest bond.", "A label such as Co1 counts that element's sites, in the structure's order.", "The values with spin–orbit coupling rest on a further run, with no atom moved and the spins started along c. All the others leave it out. A small change in an actinide's spin doesn't show that the coupling matters little.", "r²SCAN puts the magnetic metals Cr, Fe and Co too low in energy beside many of their compounds, so one that has been made can seem unstable, most of all where that element is among its competing phases.", "A partly filled 5f shell has several states in r²SCAN, and a calculation can end in one that is up to 0.1 eV per atom above the lowest, with another gap and another ranking of the magnetic orders. In our tests, r²SCAN's volumes for metals with moments on uranium ran from 4% too small to 7% too large.", "The moments on uranium are the spins alone, without the orbital moment, which opposes the spin and is usually as large or larger. The real moments on uranium, and their order, may be quite different, and in many such metals they vanish.", "The fillings of the 5f orbitals in these states weren't compared, so some of the difference between them may not be a coupling of the spins.", "Plain r²SCAN's moments in the antiferromagnetic metals that we tested were about right where the measured ones are large, but 1 to 2 μB too high where those are about 2 μB or less. Plain r²SCAN also gives moments, small or large, to many metals that have no magnetic order.", "DFT can miss strong correlation in the 5f bands of uranium, so the real states at the Fermi level may be quite different."], "caution": "Some of these results are doubtful; see the notes after them.", "structure": {"cell": {"a": 4.021, "c": 8.97}, "sites": [["U", "2g", 0, 0.5, 0.2594], ["Co", "1a", 0, 0, 0], ["Co", "2g", 0, 0.5, 0.6074], ["Ir", "1b", 0.5, 0.5, 0], ["P", "1c", 0.5, 0.5, 0.5], ["P", "1d", 0, 0, 0.5], ["P", "2g", 0, 0.5, 0.8559]], "relaxed_in": "r²SCAN", "starting_structure": "a calculated one from the Alexandria database"}, "values": {"magnetic_order": "antiferromagnetic", "kind_of_order_is_decided_in_this_method": true, "net_moment_μB_per_formula_unit": 0.0, "site_moments_μB": {"U": [2.03, -2.03], "Co1": [1.28, -1.28]}, "with_spin_orbit": {"sizes_of_spin_moments_μB": {"U": 1.81, "Co": {"from": 0.01, "to": 1.26}}}, "without_it_on_the_same_k_points": {"sizes_of_spin_moments_μB": {"U": 2.03, "Co": {"from": 0.01, "to": 1.27}}}, "list_of_orders_from_another_structure_or_filling": [{"order": "the ground state's order (spins opposed in half of the Co1–U pairs at 3.09 Å, all of the U–U pairs at 3.98 Å and half at 5.20 Å)", "energy_meV_per_magnetic_atom": -51}, {"order": "spins opposed in all of the Co1–U pairs at 3.09 Å, none of the U–U pairs at 3.98 Å and all at 5.20 Å", "energy_meV_per_magnetic_atom": -37}, {"order": "spins opposed in all of the Co1–U pairs at 3.09 Å, none of the U–U pairs at 3.98 Å and none at 5.20 Å", "energy_meV_per_magnetic_atom": -36}, {"order": "parallel spins (1.0 μB on Co)", "energy_meV_per_magnetic_atom": 0}]}, "ground_state": {"method": "r²SCAN", "program": "dft", "energy_above_hull_meV_per_atom": 3}, "notes_on_the_results": {"notes": ["By their coarse meshes of k-points, the list's energies can be several meV off.", "The runs in the list of orders had another structure, spin state or filling of the orbitals than the ground state, so their energies don't measure the coupling of its spins.", "Spins are opposed in half of the Co1–U pairs at 3.08 Å and in all of the Co1–Co1 pairs at 4.02 Å. The spins form alternating (112) layers, 2.4 Å apart.", "This is the lowest state found from ten collinear starts. The list's distances and energies, per magnetic atom, are from rougher runs with fewer k-points, on the structure to which parallel spins first relaxed. With the two compared states relaxed and with the full k-points, this state lies 33 meV per magnetic atom below parallel spins. The list leaves out further states, from −28 up. The atoms that count as magnetic here are all of the U and 1/3 of the Co.", "Parallel spins gain 36 meV per magnetic atom in another structure, to which an opposed order led, and the comparison allows for that. Much of that gain may come from another filling of the f orbitals, and not from the atoms' moves.", "In its magnetic order, a distortion strains the crystal by up to 0.5% and shifts atoms by up to 0.03 Å, which is averaged out in the structure that is given."]}}